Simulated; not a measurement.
{"series": "Loss of NHtBu from As(NHtBu)Z2 as a radical, in the gas", "what_changes": "the ligand Z, which stays", "about": "These values are gathered from the members' own records, and the series may have further members that aren't given here. A pair of members is compared in the methods that have both. The methods disagree on it if two put it in opposite orders, each by more than any stated margin, and it's otherwise too close to tell if one is within that margin. Signs are counted likewise. A percentage is null where the mean size is within the margin. Agreement between methods doesn't show that they're right.", "quantities": [{"quantity": "the reaction's enthalpy at 298 K, in kJ/mol", "methods_and_checks": ["Single points, in Gaussian bases, on PBE0-D3(BJ) structures, with shared vibrational and spin–orbit terms. CCSD(T) is in a triple-zeta basis, with MP2's correction to quadruple zeta. A member may never have been made. The check that follows covers only the members that are marked as within it. On 36 measured main-group bond enthalpies (nearly all to H, halogens or alkyls, and none of them to Ga or In), ωB97M-V is off by a mean of 10 kJ/mol (3.1%), and passes the marks that were set beforehand."], "members": [{"member": "AsH2(NHtBu) (Z = H)", "ωB97M-V": 245.6, "PBE0-D3(BJ)": 240.6, "r²SCAN-D4": 225.6, "ωB97M(2)": 256.1, "CCSD(T)": 248.0}, {"member": "AsMe2(NHtBu) (Z = Me)", "ωB97M-V": 264.9, "PBE0-D3(BJ)": 255.9, "r²SCAN-D4": 242.6, "ωB97M(2)": 275.9, "CCSD(T)": 268.4}, {"member": "AsCl2(NHtBu) (Z = Cl)", "ωB97M-V": 272.8, "PBE0-D3(BJ)": 266.5, "r²SCAN-D4": 254.9, "ωB97M(2)": 284.1, "CCSD(T)": 276.2}, {"member": "As(NHtBu)3 (Z = NHtBu, tert-butylamido)", "ωB97M-V": 271.2, "PBE0-D3(BJ)": 259.5, "r²SCAN-D4": 245.2, "ωB97M(2)": 279.2, "CCSD(T)": 273.7}], "agreement": {"margin": 4.0, "all methods": {"on_each_member's_sign": {"agree": 4, "disagree": 0}, "on_each_pair's_order": {"agree": 4, "disagree": 0, "too_close_to_tell": 2}}, "PBE0-D3(BJ) against ωB97M-V": {"on_each_member's_sign": {"agree": 4, "disagree": 0}, "on_each_pair's_order": {"agree": 4, "disagree": 0, "too_close_to_tell": 2}, "mean_difference": -8.0, "mean_absolute_difference_as_percent_of_the_mean_size": 3.0, "mean_absolute_difference_in_changes_between_members_as_percent_of_their_mean_size": 25.9}, "r²SCAN-D4 against ωB97M-V": {"on_each_member's_sign": {"agree": 4, "disagree": 0}, "on_each_pair's_order": {"agree": 4, "disagree": 0, "too_close_to_tell": 2}, "mean_difference": -21.5, "mean_absolute_difference_as_percent_of_the_mean_size": 8.2, "mean_absolute_difference_in_changes_between_members_as_percent_of_their_mean_size": 30.3}, "ωB97M(2) against ωB97M-V": {"on_each_member's_sign": {"agree": 4, "disagree": 0}, "on_each_pair's_order": {"agree": 4, "disagree": 0, "too_close_to_tell": 2}, "mean_difference": 10.2, "mean_absolute_difference_as_percent_of_the_mean_size": 3.9, "mean_absolute_difference_in_changes_between_members_as_percent_of_their_mean_size": 11.8}, "CCSD(T) against ωB97M-V": {"on_each_member's_sign": {"agree": 4, "disagree": 0}, "on_each_pair's_order": {"agree": 5, "disagree": 0, "too_close_to_tell": 1}, "mean_difference": 2.95, "mean_absolute_difference_as_percent_of_the_mean_size": 1.1, "mean_absolute_difference_in_changes_between_members_as_percent_of_their_mean_size": 4.8}}}, {"quantity": "the length of the bond that breaks, in Å", "methods_and_checks": ["Relaxed in PBE0-D3(BJ), in the DFT code. On 33 measured gas-phase bond lengths, PBE0-D3(BJ) is off by a mean of 0.009 Å (0.5%), and passes the marks that were set beforehand."], "members": [{"member": "AsH2(NHtBu) (Z = H)", "PBE0-D3(BJ)": 1.843}, {"member": "AsMe2(NHtBu) (Z = Me)", "PBE0-D3(BJ)": 1.857}, {"member": "AsCl2(NHtBu) (Z = Cl)", "PBE0-D3(BJ)": 1.8}, {"member": "As(NHtBu)3 (Z = NHtBu, tert-butylamido)", "PBE0-D3(BJ)": 1.857}]}]}